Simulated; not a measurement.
{"material": "amorphous SiO₂/largely crystalline HfO₂ with an oxide layer of 75% Ti and 25% Ho", "family": "dipole layers between amorphous silica and largely crystalline hafnia", "design": {"dopant": "Ho", "codopant": "Ti", "share": 75}, "added_cations_1e14_per_cm2": {"Ho": 1.81, "Ti": 5.44}, "method": "Learned potentials made this structure. NEP89 quenched the two films, and PET-MAD relaxed them, and then, with every mass set to 25 u, melted the middle of the stack at 5000 K, held it at 3200 K for 4.5 ps, cooled it to 1400 K in 9 ps and then to 100 K, and relaxed it. r²SCAN in our DFT code at 500 eV (PAW, Γ point, dipole correction) then relaxed it for up to 12 steps, towards 0.12 eV/Å. Atoms tagged 0 stayed where the potentials put them, and those tagged 2 moved as one body. The undoped stacks' and crystalline oxides' values were calculated beforehand in our DFT code, with the same PAW files. A threshold shift is the vacuum step of a blank, which is the same stack with a layer of HfO₂, less this stack's. The learned potential is poor for open 4f shells, so it melted Y in place of Ho, and only the DFT relaxation tells the two apart. There Ho is trivalent, with its 4f electrons held in the core, so their levels are left out of the gap.", "check_against_measurements": "This method missed its check: for six elements, differences between mean shifts were 0.32 V off, where 0.25 was allowed and predicting no change gives 0.44. That supports a large change's direction, and not its size. The other quantities are unchecked. No measured shift was compared for Ho. Measured with Ti alone, in other stacks: about +0.25 V for 1 nm of its oxide (Maeng et al., Applied Physics Letters 96, 082905, 2010).", "limits": "There is no silicon channel, gate metal or fixed charge, and the layer was put at the interface by hand. The potentials have no explicit long-range electrostatics. PET-MAD's energies favour large dipoles more than r²SCAN's do, so it probably exaggerates differences between layers. The slab's free faces can set its gap. The melt's height is fixed by an assumed volume for each oxide, which the added thickness mostly repeats.", "note": "This is one small glass. Its step scatters from glass to glass by 0.6 to 1.2 V, depending on the layer, so only the mean of many is a prediction. A state's shares are as our DFT code divides it among the atoms, and another division would give other shares.", "caution": "Some of these results are doubtful; see the notes after them.", "zero_of_the_shifts": "The blank only adds HfO₂ to HfO₂, which should shift nothing, yet its vacuum step lies 0.26 ± 0.05 V from that of the stack with no layer, for an unknown cause. So the zero of these shifts is unsure by about that much, and those from the blank were mostly more negative than the measured ones. This layer's mean shift is negative from the blank and positive from the stack with no layer, so the calculation doesn't show which way it moves a threshold.", "threshold_shift_of_all_cells_V": {"mean": -0.212, "standard_error": 0.063, "cells": 127, "mean_from_the_stack_with_no_layer": 0.057}, "r2SCAN": {"vacuum_step_hafnia_less_silica_eV": -2.205, "slab_gap_eV": 3.022, "highest_filled_state_shares": {"Si": 0.03, "O": 0.95, "Hf": 0.0, "Ti": 0.01, "Ho": 0.01}, "lowest_empty_state_shares": {"Si": 0.0, "O": 0.2, "Hf": 0.04, "Ti": 0.76, "Ho": 0.0}, "threshold_shift_V": 0.183, "largest_force_left_eV_per_angstrom": 0.068, "dopants": {"Ho": {"effective_coordination_number": 3.56, "oxygen_bond_angstrom": 2.121, "share_of_its_oxygens_on_Si": 0.78, "share_of_its_oxygens_on_Hf": 0.22}, "Ti": {"effective_coordination_number": 4.47, "oxygen_bond_angstrom": 1.889, "share_of_its_oxygens_on_Si": 0.58, "share_of_its_oxygens_on_Hf": 0.46}}, "Si_O_Si_bridges": 37, "oxygens_on_one_Si": 23, "O_O_bonds": 0}, "structure_from_the_learned_potentials": {"cell_angstrom": [10.5, 10.5, 29.0], "elements": "Si O Si O Si O Si Si O O O Si O Si O O O Si O O O O Si O Si O O O O Si O O O O O O Si Si Si Si Si O O O O O Si O O O O O O O O O Si O O O Si Si O O O Si O Si O O Si Si O O Hf Hf O O Hf O Hf O O O O Hf Hf O Hf O Hf O O Hf O O O O O Hf O Hf O O O O Hf O O O O Hf O O Hf O O Hf Hf O O Hf O Hf Hf O Hf O O O Hf O O O Hf O O O O O O Hf Hf O O O Ti O Ti O Ho Ti O O O O Ti O O Ho O Ti O Ti O O O", "tags": "01010000111111011111110110011001001011101000011110000010000101001101001012122112212112211222111221112121111122121111221112221212122122122212122211111111111111111111111", "positions_angstrom": [[3.743, 9.258, 7.263], [2.678, 3.899, 9.587], [0.996, 9.025, 6.422], [4.184, 2.466, 11.154], [5.669, 6.847, 7.429], [3.729, 0.395, 7.476], [1.188, 6.043, 6.102], [9.689, 3.949, 5.871], [0.118, 9.179, 11.889], [8.232, 1.605, 13.133], [5.667, 0.367, 12.616], [8.722, 1.334, 9.364], [1.332, 7.63, 10.266], [1.433, 3.779, 10.632], [6.398, 7.084, 8.854], [0.881, 9.581, 16.978], [1.437, 7.557, 15.468], [6.602, 9.709, 13.102], [0.2, 4.558, 9.91], [9.252, 0.1, 10.293], [8.019, 9.494, 12.341], [8.527, 2.494, 10.518], [3.985, 4.706, 6.224], [6.17, 1.821, 15.893], [0.998, 9.1, 15.432], [5.349, 4.508, 5.298], [6.988, 3.467, 7.131], [5.251, 4.598, 10.165], [8.93, 1.362, 15.993], [10.188, 5.199, 8.536], [9.614, 4.097, 7.498], [9.026, 6.077, 17.808], [8.946, 6.193, 8.821], [3.477, 3.138, 6.462], [1.817, 4.295, 12.087], [4.702, 2.614, 8.544], [6.098, 4.961, 11.49], [1.8, 1.122, 14.403], [4.199, 3.384, 9.863], [4.295, 1.884, 7.159], [7.672, 6.022, 16.823], [2.595, 9.152, 6.114], [4.532, 5.652, 7.474], [8.241, 4.316, 5.165], [0.747, 9.041, 8.032], [9.375, 3.911, 12.755], [1.118, 7.731, 11.888], [8.493, 8.127, 10.266], [5.749, 8.328, 13.397], [8.18, 1.117, 6.127], [0.695, 7.567, 5.755], [9.844, 1.242, 8.136], [0.072, 10.287, 5.933], [0.232, 5.026, 5.284], [1.864, 10.198, 10.247], [2.716, 5.594, 5.698], [6.854, 4.629, 5.98], [5.634, 1.477, 6.347], [7.288, 1.22, 8.538], [5.101, 5.656, 12.584], [9.772, 1.103, 6.485], [9.091, 9.274, 11.181], [5.046, 8.304, 6.926], [3.22, 8.6, 8.656], [7.316, 5.916, 11.007], [7.757, 6.798, 9.716], [6.85, 6.189, 6.49], [1.765, 8.874, 9.307], [0.929, 5.877, 7.713], [10.278, 2.436, 5.687], [8.306, 2.917, 12.128], [7.044, 1.832, 7.042], [0.943, 2.201, 10.797], [3.051, 3.061, 21.822], [5.339, 0.888, 17.543], [1.802, 6.553, 23.408], [5.905, 4.807, 23.832], [4.515, 7.228, 15.313], [2.93, 10.1, 19.763], [0.656, 4.804, 23.835], [1.803, 3.055, 23.408], [4.188, 4.88, 20.141], [8.3, 3.054, 21.822], [5.88, 9.303, 16.699], [1.193, 6.653, 18.102], [9.714, 8.303, 22.304], [7.052, 3.055, 23.409], [1.105, 0.148, 19.16], [3.188, 3.286, 19.477], [0.658, 8.304, 23.829], [4.465, 8.307, 22.304], [5.579, 10.057, 22.019], [1.065, 4.556, 16.199], [2.747, 6.289, 16.348], [9.54, 4.776, 20.04], [0.657, 1.306, 23.831], [8.299, 6.558, 21.822], [9.036, 1.291, 20.145], [2.153, 10.061, 14.803], [5.411, 8.344, 18.508], [3.098, 4.809, 23.78], [7.946, 6.369, 19.703], [0.328, 6.552, 22.019], [10.044, 9.458, 14.786], [4.248, 8.326, 20.203], [1.697, 4.769, 19.755], [8.085, 9.926, 19.762], [9.463, 8.207, 20.102], [0.33, 3.056, 22.018], [3.049, 10.054, 21.821], [9.251, 9.973, 18.169], [9.715, 4.803, 22.305], [1.369, 2.781, 18.276], [6.975, 4.706, 19.874], [0.033, 1.121, 17.67], [6.314, 10.382, 19.01], [8.349, 1.309, 23.78], [1.801, 10.054, 23.406], [0.352, 8.563, 18.645], [9.354, 3.044, 17.954], [1.786, 8.305, 19.97], [9.715, 1.306, 22.304], [5.907, 1.305, 23.834], [7.051, 6.556, 23.407], [8.186, 3.147, 19.703], [3.099, 8.305, 23.779], [2.835, 6.512, 19.677], [3.099, 1.307, 23.774], [3.901, 1.405, 20.155], [8.346, 4.806, 23.777], [4.465, 4.807, 22.305], [7.261, 9.879, 14.613], [8.35, 8.306, 23.78], [8.299, 10.057, 21.823], [0.31, 4.694, 18.255], [5.578, 3.056, 22.02], [3.05, 6.556, 21.822], [5.908, 8.308, 23.831], [6.862, 2.316, 18.263], [0.326, 10.054, 22.018], [6.606, 6.623, 17.916], [4.467, 1.305, 22.303], [7.053, 10.056, 23.409], [5.578, 6.558, 22.017], [3.814, 7.093, 17.972], [0.32, 1.16, 13.586], [9.018, 0.452, 14.377], [3.948, 9.932, 18.09], [3.943, 6.772, 13.495], [2.942, 2.372, 14.794], [4.624, 2.098, 13.075], [1.222, 0.678, 11.649], [6.738, 3.592, 12.201], [7.518, 4.49, 16.303], [7.571, 7.04, 15.568], [1.124, 1.591, 16.029], [7.604, 2.667, 16.594], [3.204, 4.561, 17.446], [2.907, 5.572, 14.382], [0.562, 4.914, 13.637], [2.621, 7.744, 12.58], [2.416, 3.064, 16.535], [2.591, 0.985, 12.815], [6.211, 8.237, 15.267], [3.804, 2.205, 17.641], [0.177, 6.69, 12.602], [6.948, 8.133, 19.877]]}, "structure_after_r2SCAN": {"cell_angstrom": [10.5, 10.5, 29.0], "elements": "Si O Si O Si O Si Si O O O Si O Si O O O Si O O O O Si O Si O O O O Si O O O O O O Si Si Si Si Si O O O O O Si O O O O O O O O O Si O O O Si Si O O O Si O Si O O Si Si O O Hf Hf O O Hf O Hf O O O O Hf Hf O Hf O Hf O O Hf O O O O O Hf O Hf O O O O Hf O O O O Hf O O Hf O O Hf Hf O O Hf O Hf Hf O Hf O O O Hf O O O Hf O O O O O O Hf Hf O O O Ti O Ti O Ho Ti O O O O Ti O O Ho O Ti O Ti O O O", "tags": "01010000111111011111110110011001001011101000011110000010000101001101001012122112212112211222111221112121111122121111221112221212122122122212122211111111111111111111111", "positions_angstrom": [[3.743, 9.258, 7.263], [2.643, 3.91, 9.52], [0.996, 9.025, 6.422], [4.113, 2.555, 11.149], [5.669, 6.847, 7.429], [3.729, 0.395, 7.476], [1.188, 6.043, 6.102], [9.689, 3.949, 5.871], [-0.024, 9.089, 11.811], [7.924, 1.577, 12.944], [5.382, 0.281, 12.328], [8.716, 1.375, 9.342], [1.262, 7.56, 10.18], [1.4, 3.727, 10.555], [6.398, 7.084, 8.854], [0.354, 9.45, 16.744], [1.01, 7.442, 15.221], [6.317, 9.651, 12.864], [0.173, 4.57, 9.914], [9.256, 0.184, 10.36], [7.824, 9.494, 12.222], [8.48, 2.565, 10.437], [3.985, 4.706, 6.224], [5.617, 1.746, 15.532], [0.567, 8.988, 15.204], [5.349, 4.508, 5.298], [6.988, 3.467, 7.131], [5.202, 4.656, 10.082], [8.45, 1.289, 15.746], [10.188, 5.199, 8.536], [9.614, 4.097, 7.498], [8.461, 5.953, 17.544], [8.946, 6.193, 8.821], [3.477, 3.138, 6.462], [1.736, 4.162, 12.045], [4.702, 2.614, 8.544], [6.02, 5.006, 11.425], [1.408, 1.017, 14.226], [4.167, 3.424, 9.825], [4.295, 1.884, 7.159], [7.136, 5.93, 16.533], [2.595, 9.152, 6.114], [4.532, 5.652, 7.474], [8.241, 4.316, 5.165], [0.747, 9.041, 8.032], [9.248, 3.812, 12.743], [0.943, 7.652, 11.776], [8.423, 8.203, 10.128], [5.484, 8.265, 13.164], [8.18, 1.117, 6.127], [0.695, 7.567, 5.755], [9.844, 1.242, 8.136], [0.072, 10.287, 5.933], [0.232, 5.026, 5.284], [1.793, 10.127, 10.23], [2.716, 5.594, 5.698], [6.854, 4.629, 5.98], [5.634, 1.477, 6.347], [7.288, 1.22, 8.538], [4.973, 5.64, 12.51], [9.772, 1.103, 6.485], [8.978, 9.285, 11.122], [5.046, 8.304, 6.926], [3.22, 8.6, 8.656], [7.262, 5.98, 11.01], [7.748, 6.8, 9.695], [6.85, 6.189, 6.49], [1.751, 8.817, 9.282], [0.929, 5.877, 7.713], [10.278, 2.436, 5.687], [8.151, 2.927, 12.025], [7.044, 1.832, 7.042], [0.872, 2.163, 10.595], [2.391, 2.981, 21.54], [4.811, 0.806, 17.244], [1.142, 6.472, 23.126], [5.245, 4.727, 23.55], [4.178, 7.24, 15.122], [2.346, 10.017, 19.471], [-0.004, 4.723, 23.552], [1.143, 2.975, 23.126], [3.572, 4.818, 19.894], [7.64, 2.974, 21.54], [5.428, 9.302, 16.46], [0.604, 6.564, 17.85], [9.054, 8.223, 22.022], [6.392, 2.975, 23.126], [0.518, 0.07, 18.898], [2.585, 3.22, 19.226], [-0.002, 8.223, 23.546], [3.805, 8.227, 22.022], [4.919, 9.976, 21.736], [0.617, 4.486, 15.934], [2.278, 6.178, 16.132], [8.923, 4.691, 19.771], [-0.002, 1.225, 23.549], [7.639, 6.478, 21.539], [8.432, 1.212, 19.869], [1.749, 9.96, 14.654], [4.824, 8.285, 18.215], [2.438, 4.728, 23.498], [7.331, 6.277, 19.41], [-0.332, 6.471, 21.736], [9.637, 9.35, 14.528], [3.647, 8.271, 19.917], [1.07, 4.691, 19.532], [7.488, 9.845, 19.474], [8.841, 8.125, 19.827], [-0.33, 2.975, 21.736], [2.389, 9.974, 21.538], [8.669, 9.902, 17.885], [9.055, 4.723, 22.023], [0.801, 2.695, 18.032], [6.367, 4.609, 19.54], [-0.53, 1.043, 17.41], [5.713, 10.343, 18.779], [7.689, 1.228, 23.498], [1.141, 9.973, 23.123], [-0.247, 8.467, 18.381], [8.804, 2.977, 17.673], [1.186, 8.228, 19.695], [9.055, 1.226, 22.022], [5.247, 1.225, 23.551], [6.391, 6.476, 23.125], [7.6, 3.064, 19.398], [2.44, 8.225, 23.496], [2.216, 6.426, 19.408], [2.439, 1.227, 23.491], [3.274, 1.319, 19.893], [7.686, 4.726, 23.494], [3.805, 4.726, 22.023], [6.884, 9.865, 14.405], [7.69, 8.226, 23.498], [7.639, 9.977, 21.541], [-0.252, 4.615, 17.991], [4.919, 2.976, 21.738], [2.39, 6.476, 21.539], [5.248, 8.228, 23.549], [6.341, 2.196, 17.911], [-0.334, 9.974, 21.736], [6.047, 6.558, 17.586], [3.807, 1.225, 22.02], [6.393, 9.976, 23.127], [4.918, 6.477, 21.735], [3.258, 7.016, 17.729], [-0.018, 1.044, 13.347], [8.64, 0.368, 14.129], [3.39, 9.871, 17.789], [3.718, 6.67, 13.367], [2.513, 2.269, 14.66], [4.292, 1.914, 13.028], [0.969, 0.634, 11.474], [6.659, 3.654, 12.099], [6.935, 4.404, 16.01], [7.174, 6.981, 15.306], [0.646, 1.483, 15.814], [7.073, 2.574, 16.252], [2.621, 4.482, 17.329], [2.67, 5.452, 14.269], [0.4, 4.857, 13.488], [2.413, 7.679, 12.52], [1.895, 2.957, 16.333], [2.307, 0.893, 12.706], [5.843, 8.216, 15.046], [3.297, 2.153, 17.406], [-0.022, 6.589, 12.403], [6.341, 8.053, 19.572]]}, "notes_on_the_results": {"known_limit": "Where our DFT code holds a lanthanide's 4f shell in the core, it uses pslibrary's PAW files with an added f projector. That projector was set by agreement with VASP, so a repeat in VASP isn't wholly independent. "}, "run_times": ["melt and quench of 2 cells with the learned potential PET-MAD, 64 runs (167 atoms): 1,998 to 6,622 s each on 4 vCPUs (AMD EPYC, Intel Xeon).", "r²SCAN relaxation in our DFT code, 128 runs (167 atoms): 124 to 1,223 s each on 16 vCPUs (AMD EPYC, Intel Xeon).", "HSE06 single point in our DFT code, 4 runs (167 atoms): 518 to 1,206 s each on 16 vCPUs (AMD EPYC, Intel Xeon)."]}